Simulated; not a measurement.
{"formula": "Co2NiSb6", "space_group": "P-31m", "property": "Mössbauer parameters", "of": {"nucleus": "121Sb"}, "method": {"name": "r²SCAN", "program": "dft", "known_error": "In our tests its isomer shifts missed 16 measured ones by 0.5 mm/s on average, and its quadrupole couplings missed 83 measured ones of various elements, three of them Sb's, by 10% in the median."}, "notes": ["The parameters are for atoms at rest. Velocities are for the γ ray of 37.13 keV. The coupling is eQVzz, for the ground level's tabulated quadrupole moment Q of −543 mb (Stone, IAEA, INDC(NDS)-0833, 2021).", "The isomer shift is against InSb, from the density at the nucleus by a straight line that is fitted to the measured shifts of 16 sites. In our tests that line put InSb itself at +0.47 mm/s, and not at zero. How well it ranks similar crystals hasn't been tested.", "Spin–orbit coupling is left out, which can move the gradients at and beside Sb. In our tests it moved some heavy elements' by next to nothing, and Bi's in Bi₂Se₃ by over half.", "The remaining notes are on the crystal's structure and ground state.", "r²SCAN puts the magnetic metals Cr, Fe and Co too low in energy beside many of their compounds, so one that has been made can seem unstable, most of all where that element is among its competing phases."], "values": {"sites": {"Sb": {"isomer_shift_mm_per_s": -0.77, "quadrupole_coupling_mm_per_s": -9.47, "Vzz_1e21_V_per_m2": 21.6, "asymmetry": 0.21, "Vzz_axis": "at 78° to its shortest bond (to Co)"}}}, "structure": {"cell": {"a": 6.493, "c": 5.126}, "sites": [["Co", "2c", "1/3", "2/3", 0], ["Ni", "1b", 0, 0, 0.5], ["Sb", "6k", 0.3489, 0, 0.2583]], "relaxed_in": "r²SCAN", "starting_structure": "a calculated one from the Alexandria database"}, "ground_state": {"method": "r²SCAN", "program": "dft", "energy_above_hull_meV_per_atom": 107, "magnetic_order": "none"}, "notes_on_the_results": {"notes": ["By Löwdin's projections, Sb's valence shell holds 1.74 s and 3.31 p electrons, of which the p orbital along the axis of Vzz holds 1.01 electrons, and the two across it 1.15 each on average. These counts move charge from anions to cations, so they compare only between sites with like neighbours, and to about 0.03 electron. In our tests an imbalance of under 0.2 electron followed the gradient poorly. In a few test crystals an s electron was worth about −19 mm/s of shift, and a p electron +1."]}, "run_times": {"this_property": ["r²SCAN single point with electric field gradients, 2 runs (9 atoms): 17 s (2,704 k-points) and 25 s (1,300 k-points) on 16 vCPUs.", "r²SCAN single point (9 atoms, 640 k-points): 42 s on 4 vCPUs (Intel Xeon).", "Together these used 14 vCPU-minutes."]}}